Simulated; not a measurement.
{"formula": "LiTlMnBr4", "space_group": "I-4", "property": "orbital make-up of the electronic states", "method": {"name": "r²SCAN+U+rVV10 (U = 1.7 eV on Mn), with Löwdin's projections of the states", "program": "our DFT code", "known_error": "In our tests on eleven compounds of Cr to Ni, VASP's U, which acts on other orbitals than our DFT code's, gave the d states 1 to 9 points more of the valence edge, in one made the lowest empty state another band's, and moved the d states' centre up by up to 0.4 eV and the anion's p down by up to 0.6 in the five where those were compared, while another choice of orbitals often changes a share by 10 to 60% of itself."}, "notes": ["Our DFT code projects the states on free atoms' orbitals, made orthogonal by Löwdin's method, and our own script averages over energy, so counts and shares are approximate.", "A shell's centre is the mean energy of the middle 80% of its filled states, over all its element's atoms, and its marks are the means around their 10% and 90% points. Its count includes its share of the bonds, so a formally empty shell has one too.", "Energies are from the valence-band top, and states are counted down to −12 eV, or −17 for Tl 6s, Tl 6p and Br 4p. A shell may have gaps between its marks, so its centre is a mean and needn't be a level. Weight in a distant band can pull a mark far out, and the centre too.", "The U lowers the filled states of the shell that it acts on and raises the empty ones, so these figures depend on its size.", "The shares of the highest filled and the lowest empty state are means over any states that are degenerate with them. Those within 0.3 eV can differ, since a flatter band nearby can outweigh that state.", "The rest of the states lies in shells that aren't named, such as most elements' outer s, or in no orbital, as between the atoms. Most metals' empty p shells aren't projected on, so their neighbours' counts and shares take in part of that weight.", "These states are calculated without spin–orbit coupling, which would split Br 4p and Tl 6p.", "The remaining notes are on the crystal's structure and ground state.", "In our tests on five chlorides and bromides, the gap in r²SCAN with a U was up to 1.5 eV too narrow.", "With spin–orbit coupling a gap in r²SCAN+U+rVV10 is usually too narrow, so it needn't be nearer the real one than the gap without.", "r²SCAN+U+rVV10 can choose the wrong magnetic order, or give one to a crystal that really has none."], "values": {"filled_shells": {"Tl 6s": {"electrons_per_atom": 2.0, "centre_eV": -3.47, "lower_mark_eV": -4.8, "upper_mark_eV": -0.5}, "Tl 6p": {"electrons_per_atom": 0.8, "centre_eV": null, "lower_mark_eV": null, "upper_mark_eV": -1.4}, "Mn 3d": {"electrons_per_atom": 5.2, "centre_eV": -3.51, "lower_mark_eV": -4.2, "upper_mark_eV": -1.4}, "Br 4p": {"electrons_per_atom": 5.6, "centre_eV": -1.93, "lower_mark_eV": -3.6, "upper_mark_eV": -0.9}}, "shares_within_0.3_eV_of_the_valence_band_top_percent": {"Br 4p": 72, "Mn 3d": 19, "Tl 6s": 7, "Tl 6p": 1, "the rest": 2}, "shares_within_0.3_eV_of_the_conduction_band_bottom_percent": {"Mn 3d": 69, "Tl 6p": 15, "Br 4p": 4, "the rest": 11}, "shares_of_the_highest_filled_state_percent": {"Br 4p": 65, "Tl 6s": 23, "Mn 3d": 11, "the rest": 1}, "shares_of_the_lowest_empty_state_percent": {"Mn 3d": 65, "Tl 6p": 19, "Br 4p": 3, "the rest": 14}}, "structure": {"cell": {"a": 7.233, "c": 8.334}, "sites": [["Li", "2a", 0, 0, 0], ["Tl", "2b", 0, 0, 0.5], ["Mn", "2c", 0, 0.5, 0.25], ["Br", "8g", 0.1904, 0.2227, 0.1586]], "relaxed_in": "r²SCAN+U+rVV10 (U = 1.7 eV on Mn)", "starting_structure": "a calculated one from the Alexandria database"}, "ground_state": {"method": "r²SCAN+U+rVV10", "program": "our DFT code", "energy_above_hull_meV_per_atom": 89, "magnetic_order": "antiferromagnetic"}, "notes_on_the_results": {"notes": ["Part of Tl 6p lies far down, among the s bands, which pull its lower mark down to −14.2 eV, and can pull its centre too, which comes out at −4.16 eV, so neither is given as a value."]}, "run_times": {"this_property": ["Our DFT code, r²SCAN+U+rVV10 single point with density of states (14 atoms, 48 k-points, 448-point k-mesh for the density of states, spin-polarised): 67 s on 16 vCPUs (Intel Xeon)."]}}